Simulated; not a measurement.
{"material": "amorphous SiO₂/largely crystalline HfO₂ with an oxide layer of 50% Po and 50% Y, at 3.6×10¹⁴ cations/cm²", "family": "thinner and thicker dipole layers between amorphous silica and largely crystalline hafnia", "design": {"dopant": "Y", "codopant": "Po", "share": 50, "cations": 4}, "added_cations_1e14_per_cm2": {"Po": 1.81, "Y": 1.81}, "method": "Learned potentials made this structure. NEP89 quenched the two films, and PET-MAD relaxed them, and then, with every mass set to 25 u, melted the middle of the stack at 5000 K, held it at 3200 K for 4.5 ps, cooled it to 1400 K in 9 ps and then to 100 K, and relaxed it. r²SCAN at 500 eV (PAW, Γ point, dipole correction) then relaxed it for up to 12 steps, towards 0.12 eV/Å. Atoms tagged 0 stayed where the potentials put them, and those tagged 2 moved as one body. The undoped stacks' and crystalline oxides' values were calculated beforehand in the DFT code, with the same PAW files. A threshold shift is the vacuum step of a blank, which is the same stack with a layer of HfO₂, less this stack's. The blank's layer has as many cations as this one. What HSE06 adds to the blank is taken from a blank with eight. No cell was tested for whether bonds still join the silica to the hafnia.", "check_against_measurements": "At this dose the method failed its check. With La, Al and Y, mean shifts from the blank were 0.165 V off, where predicting no shift gives 0.166, though the three came out in the measured order. From the stack with no layer, which wasn't the check's zero, they were 0.05 V off. The measured values were interpolated or scaled from other doses, and the other elements and quantities are unchecked at this one. No measured shift was compared for Po. Measured with Y alone, in other stacks: −0.14 V for 0.1 nm of its oxide, and −0.22 V for 0.7 nm (Zheng et al., IEEE Transactions on Electron Devices, 2022).", "limits": "There is no silicon channel, gate metal or fixed charge, and the layer was put at the interface by hand. The potentials have no explicit long-range electrostatics. PET-MAD's energies favour large dipoles more than r²SCAN's do, so it probably exaggerates differences between layers. The slab's free faces can set its gap. The melt's height is fixed by an assumed volume for each oxide, which the added thickness mostly repeats.", "note": "This is one small glass. Its step scatters from glass to glass by 0.6 to 1.2 V, depending on the layer, so only the mean of many is a prediction. A state's shares are as the DFT code divides it among the atoms, and another division would give other shares.", "zero_of_the_shifts": "The blank only adds HfO₂ to HfO₂, which should shift nothing, yet its vacuum step lies 0.21 ± 0.05 V from that of the stack with no layer, for an unknown cause. So the zero of these shifts is unsure by about that much, and those from the blank were mostly more negative than the measured ones.", "threshold_shift_of_all_cells_V": {"mean": -0.517, "standard_error": 0.073, "cells": 127, "mean_from_the_stack_with_no_layer": -0.297}, "r2SCAN": {"vacuum_step_hafnia_less_silica_eV": -1.886, "slab_gap_eV": 3.405, "highest_filled_state_shares": {"O": 0.93, "Si": 0.01, "Hf": 0.05, "Y": 0.01, "Po": 0.0}, "lowest_empty_state_shares": {"O": 0.49, "Si": 0.03, "Hf": 0.06, "Y": 0.02, "Po": 0.4}, "threshold_shift_V": 0.657, "largest_force_left_eV_per_angstrom": 0.11, "dopants": {"Po": {"effective_coordination_number": 3.49, "oxygen_bond_angstrom": 2.063, "share_of_its_oxygens_on_Si": 0.57, "share_of_its_oxygens_on_Hf": 0.29}, "Y": {"effective_coordination_number": 4.05, "oxygen_bond_angstrom": 2.229, "share_of_its_oxygens_on_Si": 0.4, "share_of_its_oxygens_on_Hf": 0.6}}, "Si_O_Si_bridges": 44, "oxygens_on_one_Si": 8, "O_O_bonds": 0}, "structure_from_the_learned_potentials": {"cell_angstrom": [10.5, 10.5, 28.0], "elements": "O Si Si O O O Si O O O O Si O Si Si O Si Si O O O Si Si O O O O O O O O O Si O O O Si Si O O O Si O O O O Si O Si O Si O O O O Si O O Si Si O O Si Si O O Si O Si O O O Hf O O Hf O O Hf O O O Hf Hf Hf O O Hf O O Hf O O Hf O O O Hf O O O O O O Hf Hf O O O O O O O O O O O Hf Hf O O O O O O Hf Hf O O Hf O O Hf Hf Hf O O O O Hf O Hf Hf Hf Y O O O O O Y O Po Po O", "tags": "11011110011110101111101110110111100101000000001100000110011111001001000012212211222112212211122211111112211121121222122111212212221122222111122111111111111", "positions_angstrom": [[1.519, 2.725, 9.905], [2.064, 8.274, 9.43], [0.545, 3.571, 8.934], [0.203, 2.54, 12.234], [10.383, 4.561, 10.04], [10.489, 1.739, 15.246], [4.16, 1.117, 11.777], [4.433, 6.752, 5.347], [5.133, 9.379, 5.843], [8.062, 9.206, 10.369], [4.856, 5.504, 9.568], [9.736, 5.766, 10.89], [9.365, 0.57, 13.23], [8.955, 9.348, 6.984], [6.744, 9.086, 11.343], [5.259, 4.156, 5.403], [1.271, 7.851, 12.044], [9.412, 1.632, 12.015], [2.924, 7.548, 12.036], [4.657, 1.66, 10.249], [8.601, 5.158, 11.873], [8.358, 6.497, 8.237], [4.004, 8.609, 11.429], [6.182, 4.35, 12.555], [2.633, 1.6, 11.935], [4.256, 7.725, 7.784], [8.968, 6.641, 9.734], [0.287, 6.548, 11.855], [6.817, 6.023, 8.161], [5.168, 1.72, 12.891], [9.625, 0.819, 10.632], [7.171, 9.444, 12.864], [5.812, 0.792, 9.471], [9.848, 2.943, 7.96], [9.446, 10.3, 8.198], [5.537, 7.953, 11.449], [4.066, 5.213, 5.781], [1.656, 2.856, 11.568], [5.896, 3.523, 7.813], [5.955, 1.586, 5.888], [10.474, 4.151, 5.67], [6.244, 3.152, 6.267], [1.408, 8.662, 8.02], [2.59, 8.597, 5.78], [10.284, 9.016, 6.058], [8.441, 7.936, 7.557], [7.451, 4.034, 11.63], [8.079, 2.558, 11.961], [6.064, 0.06, 6.501], [7.864, 3.404, 6.081], [1.165, 8.214, 6.487], [2.559, 4.74, 5.333], [1.379, 4.453, 7.836], [7.404, 1.128, 9.312], [3.983, 10.017, 12.294], [1.242, 4.994, 6.285], [0.971, 6.608, 6.316], [2.479, 6.683, 9.316], [9.368, 0.594, 14.857], [8.645, 0.082, 9.604], [5.825, 10.18, 10.628], [7.04, 4.1, 10.048], [9.262, 3.897, 6.745], [3.867, 6.323, 8.574], [3.442, 9.011, 9.937], [5.434, 0.229, 8.001], [4.122, 8.143, 6.186], [0.992, 8.581, 10.59], [6.134, 4.733, 8.874], [9.126, 5.378, 7.387], [7.634, 10.082, 6.344], [3.843, 5.244, 7.38], [3.75, 2.21, 17.125], [5.518, 7.572, 20.85], [5.516, 10.295, 20.656], [0.19, 2.221, 17.294], [9.017, 7.571, 20.848], [7.269, 5.085, 22.611], [0.49, 7.098, 16.768], [7.265, 3.664, 18.85], [9.02, 10.295, 20.657], [0.267, 2.644, 22.661], [9.017, 3.792, 22.238], [9.01, 4.904, 18.48], [7.278, 2.217, 17.438], [3.766, 5.086, 22.612], [9.015, 2.321, 20.848], [3.79, 7.413, 17.421], [3.766, 7.894, 22.663], [7.267, 2.644, 22.667], [9.098, 10.035, 18.63], [2.009, 0.802, 16.949], [0.317, 6.152, 18.803], [9.019, 9.041, 22.24], [0.268, 7.894, 22.663], [0.268, 10.336, 22.614], [10.032, 9.738, 15.458], [1.971, 4.713, 18.556], [4.091, 4.9, 14.442], [5.474, 6.176, 17.03], [8.984, 0.955, 17.296], [7.232, 6.188, 18.97], [0.182, 8.888, 18.269], [0.266, 5.086, 22.612], [2.018, 3.791, 22.238], [7.116, 7.4, 17.164], [3.845, 6.183, 19.056], [5.547, 0.879, 16.943], [7.267, 10.334, 22.614], [3.668, 8.874, 18.804], [7.138, 0.933, 19.038], [9.019, 5.045, 20.654], [5.591, 3.37, 16.95], [2.018, 10.294, 20.657], [5.518, 5.046, 20.655], [5.518, 2.321, 20.851], [7.398, 8.946, 18.421], [5.518, 3.792, 22.238], [7.267, 6.457, 21.138], [1.874, 3.41, 16.86], [8.948, 6.487, 17.044], [2.273, 6.073, 17.093], [2.018, 2.32, 20.849], [0.355, 0.901, 19.008], [3.768, 2.645, 22.664], [3.767, 1.205, 21.14], [5.513, 4.766, 18.538], [7.268, 7.893, 22.665], [2.017, 5.045, 20.655], [2.018, 9.041, 22.239], [0.208, 3.645, 18.796], [2.157, 8.594, 16.591], [0.266, 6.456, 21.137], [5.518, 9.042, 22.24], [0.266, 1.206, 21.138], [2.017, 7.572, 20.847], [3.767, 10.335, 22.615], [5.333, 8.712, 16.904], [3.782, 0.905, 18.909], [1.956, 9.995, 18.473], [1.087, 8.776, 13.322], [7.266, 1.206, 21.14], [3.767, 6.457, 21.137], [5.444, 10.096, 18.497], [1.563, 10.08, 14.894], [8.942, 3.457, 16.976], [3.61, 2.333, 15.124], [3.743, 3.652, 18.641], [0.627, 6.043, 15.196], [7.462, 8.364, 15.385], [2.001, 4.415, 14.551], [2.133, 4.119, 12.408], [6.332, 9.86, 14.705], [5.357, 3.381, 14.241], [7.718, 0.855, 15.164]]}, "structure_after_r2SCAN": {"cell_angstrom": [10.5, 10.5, 28.0], "elements": "O Si Si O O O Si O O O O Si O Si Si O Si Si O O O Si Si O O O O O O O O O Si O O O Si Si O O O Si O O O O Si O Si O Si O O O O Si O O Si Si O O Si Si O O Si O Si O O O Hf O O Hf O O Hf O O O Hf Hf Hf O O Hf O O Hf O O Hf O O O Hf O O O O O O Hf Hf O O O O O O O O O O O Hf Hf O O O O O O Hf Hf O O Hf O O Hf Hf Hf O O O O Hf O Hf Hf Hf Y O O O O O Y O Po Po O", "tags": "11011110011110101111101110110111100101000000001100000110011111001001000012212211222112212211122211111112211121121222122111212212221122222111122111111111111", "positions_angstrom": [[1.504, 2.63, 9.83], [2.056, 8.261, 9.418], [0.545, 3.571, 8.934], [0.234, 2.513, 12.201], [10.387, 4.514, 10.064], [10.396, 1.692, 15.04], [4.142, 1.002, 11.715], [4.433, 6.752, 5.347], [5.133, 9.379, 5.843], [8.027, 9.22, 10.249], [4.853, 5.496, 9.569], [9.736, 5.735, 10.88], [9.351, 0.494, 13.092], [8.955, 9.348, 6.984], [6.728, 9.074, 11.226], [5.259, 4.156, 5.403], [1.289, 7.77, 12.013], [9.408, 1.641, 11.961], [2.941, 7.469, 12.002], [4.598, 1.651, 10.213], [8.602, 5.152, 11.876], [8.358, 6.497, 8.237], [4.014, 8.53, 11.393], [6.161, 4.377, 12.503], [2.564, 1.362, 11.844], [4.256, 7.725, 7.784], [8.986, 6.625, 9.733], [0.335, 6.457, 11.835], [6.817, 6.023, 8.161], [5.126, 1.65, 12.822], [9.614, 0.871, 10.559], [7.163, 9.445, 12.729], [5.787, 0.824, 9.448], [9.848, 2.943, 7.96], [9.446, 10.3, 8.198], [5.555, 7.911, 11.327], [4.066, 5.213, 5.781], [1.69, 2.702, 11.472], [5.896, 3.523, 7.813], [5.955, 1.586, 5.888], [10.474, 4.151, 5.67], [6.244, 3.152, 6.267], [1.408, 8.662, 8.02], [2.59, 8.597, 5.78], [10.284, 9.016, 6.058], [8.441, 7.936, 7.557], [7.446, 4.042, 11.61], [8.086, 2.576, 11.973], [6.064, 0.06, 6.501], [7.864, 3.404, 6.081], [1.165, 8.214, 6.487], [2.559, 4.74, 5.333], [1.379, 4.453, 7.836], [7.376, 1.17, 9.309], [4.024, 9.904, 12.322], [1.242, 4.994, 6.285], [0.971, 6.608, 6.316], [2.477, 6.674, 9.311], [9.252, 0.542, 14.722], [8.619, 0.12, 9.559], [5.78, 10.204, 10.603], [7.06, 4.093, 10.028], [9.262, 3.897, 6.745], [3.867, 6.323, 8.574], [3.422, 9.007, 9.942], [5.434, 0.229, 8.001], [4.122, 8.143, 6.186], [0.985, 8.534, 10.59], [6.134, 4.733, 8.874], [9.126, 5.378, 7.387], [7.634, 10.082, 6.344], [3.843, 5.244, 7.38], [3.598, 2.164, 16.872], [5.372, 7.501, 20.53], [5.37, 10.224, 20.337], [0.062, 2.195, 17.065], [8.871, 7.501, 20.529], [7.123, 5.015, 22.291], [0.33, 7.094, 16.404], [7.125, 3.618, 18.538], [8.874, 10.224, 20.337], [0.121, 2.574, 22.341], [8.871, 3.722, 21.918], [8.87, 4.874, 18.164], [7.148, 2.167, 17.138], [3.62, 5.015, 22.292], [8.869, 2.25, 20.529], [3.636, 7.378, 17.102], [3.62, 7.823, 22.344], [7.121, 2.573, 22.347], [8.959, 9.962, 18.316], [1.893, 0.78, 16.7], [0.173, 6.116, 18.472], [8.873, 8.971, 21.92], [0.122, 7.823, 22.343], [0.122, 10.266, 22.294], [9.941, 9.694, 15.313], [1.831, 4.71, 18.234], [3.938, 4.952, 14.325], [5.334, 6.135, 16.723], [8.856, 0.916, 17.011], [7.086, 6.136, 18.656], [0.044, 8.826, 18.022], [0.12, 5.016, 22.292], [1.872, 3.721, 21.918], [6.971, 7.359, 16.843], [3.677, 6.127, 18.727], [5.407, 0.832, 16.632], [7.121, 10.264, 22.294], [3.533, 8.811, 18.516], [6.992, 0.876, 18.719], [8.873, 4.975, 20.334], [5.453, 3.33, 16.654], [1.872, 10.224, 20.337], [5.372, 4.975, 20.336], [5.372, 2.25, 20.531], [7.245, 8.893, 18.116], [5.372, 3.722, 21.918], [7.121, 6.386, 20.818], [1.725, 3.385, 16.595], [8.799, 6.463, 16.735], [2.118, 6.054, 16.744], [1.872, 2.249, 20.529], [0.211, 0.839, 18.708], [3.622, 2.574, 22.344], [3.621, 1.135, 20.82], [5.375, 4.726, 18.224], [7.122, 7.823, 22.346], [1.87, 4.975, 20.335], [1.872, 8.971, 21.919], [0.069, 3.62, 18.532], [2.017, 8.601, 16.325], [0.12, 6.385, 20.817], [5.372, 8.971, 21.92], [0.12, 1.135, 20.819], [1.871, 7.501, 20.527], [3.621, 10.265, 22.295], [5.164, 8.677, 16.587], [3.652, 0.849, 18.612], [1.816, 9.916, 18.181], [1.089, 8.671, 13.298], [7.12, 1.135, 20.82], [3.621, 6.386, 20.818], [5.304, 10.037, 18.185], [1.463, 10.197, 14.658], [8.818, 3.418, 16.691], [3.426, 2.307, 14.874], [3.599, 3.611, 18.344], [0.424, 5.979, 14.886], [7.358, 8.441, 15.177], [1.867, 4.392, 14.329], [2.296, 3.941, 12.246], [6.218, 9.883, 14.459], [5.17, 3.417, 14.078], [7.602, 0.862, 14.927]]}, "run_times": ["melt and quench of 2 cells with the learned potential PET-MAD, 64 runs (155 atoms): 2,011 to 4,575 s each on 4 vCPUs (AMD EPYC, Intel Xeon).", "r²SCAN relaxation, 128 runs (155 atoms): 317 to 1,698 s each on 16 vCPUs (AMD EPYC, Intel Xeon).", "HSE06 single point, 4 runs (155 atoms): 602 to 861 s each on 16 vCPUs (AMD EPYC)."]}